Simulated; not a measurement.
{"formula": "PtSnTe", "space_group": "P2_13", "property": "elastic stiffness", "method": {"name": "r²SCAN, from the stresses under strains of about 1% with the atoms relaxed, at 0 K", "program": "dft", "known_error": "In our tests of r²SCAN on semiconductors and insulators without moments, the bulk modulus was typically 6% from the measured one (167 crystals), and the shear modulus 4%, mostly too high (57). The strained cells have tetrahedra with Blöchl's correction."}, "notes": ["The constants are the independent ones, in Voigt's notation.", "The first three moduli are a polycrystal's, as Hill's means of Reuss's and Voigt's bounds, and they give the sound speeds and the Debye temperature. The hydrostatic bulk modulus is a single crystal's, in the limit of zero pressure. The minimum conductivity is Cahill's estimate of what vibrations alone would carry in the same solid fully disordered, at high temperature, and isn't the crystal's.", "An elastically stable crystal can still have unstable vibrations.", "The values leave out spin–orbit coupling."], "caution": "The crystal's structure or ground state is in some doubt; see the notes after the results.", "structure": {"cell": {"a": 6.544}, "sites": [["Pt", "4a", 0.2533, 0.2533, 0.2533], ["Sn", "4a", 0.8761, 0.8761, 0.8761], ["Te", "4a", 0.6231, 0.6231, 0.6231]], "relaxed_in": "r²SCAN", "starting_structure": "a calculated one from the Materials Project"}, "values": {"bulk_modulus_GPa": 107, "shear_modulus_GPa": 60.9, "young_modulus_GPa": 153, "poisson_ratio": 0.26, "elastically_stable": true, "elastic_constants_GPa": {"C11": 206, "C12": 57.1, "C44": 53.3}, "density_g_per_cm3": 10.5, "hydrostatic_bulk_modulus_GPa": 107, "bulk_modulus_bounds_GPa": [107, 107], "shear_modulus_bounds_GPa": [60.1, 61.7], "universal_anisotropy_index": 0.14, "bulk_over_shear_modulus": 1.75, "young_moduli_along_x_y_z_GPa": [181, 181, 181], "linear_compressibilities_along_x_y_z_per_TPa": [3.12, 3.12, 3.12], "longitudinal_sound_speed_km_per_s": 4.24, "transverse_sound_speed_km_per_s": 2.41, "mean_sound_speed_km_per_s": 2.68, "debye_temperature_K": 279, "minimum_lattice_thermal_conductivity_W_per_m_K": 0.62}, "ground_state": {"method": "r²SCAN", "program": "dft", "energy_above_hull_meV_per_atom": 14, "magnetic_order": "none"}, "notes_on_the_results": {"notes": ["The remaining notes are on the crystal's structure and ground state.", "The crystal lies 14 meV per atom above another structure of this formula, one built by analogy in space group Pbca.", "Without spin–orbit coupling, a narrow gap in r²SCAN of a compound of Sb, Te, Hg or Tl can be too wide as well as too narrow."]}, "run_times": {"this_property": ["r²SCAN relaxation in a fixed cell for the elastic constants, 2 runs (12 atoms, 11×11×11 k-mesh, 4 steps): 1.7 to 1.9 min each on 16 vCPUs (AMD EPYC)."]}}